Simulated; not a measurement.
{"series": "Mo((CH3)3CN)(N(CH3)2)2*, on the clean faces of conductors", "what_changes": "the face", "about": "These values are gathered from the members' own records, and the series may have further members that aren't given here. A pair of members is compared in the methods that have both. The methods disagree on it if two put it in opposite orders, each by more than any stated margin, and it's otherwise too close to tell if one is within that margin. Signs are counted likewise. A percentage is null where the mean size is within the margin. Agreement between methods doesn't show that they're right.", "quantities": [{"quantity": "the energy of Mo(solid) + 8 CH4(g) + 3 NH3(g) → Mo((CH3)3CN)(N(CH3)2)2* + 10 H2(g), in eV", "methods_and_checks": ["Plane-wave PAW DFT. rev-vdW-DF2 made the structures and vibrations, from starts that learned potentials proposed, and r²SCAN+rVV10, optB88-vdW and RPBE are single points on those structures. optB88-vdW is close kin to rev-vdW-DF2, so their agreement shows little, and RPBE has no dispersion, so it binds large fragments too weakly. A star marks what is adsorbed. Each fragment is alone in its cell on a clean face, where a film that grows is crowded and rough. Energies are electronic, with no zero-point energy unless they say so. Against 9 binding energies of H, O and small molecules on Ru, Rh and Ir, derived from measurements, the mean absolute error was 0.33 eV (29% of the mean size) in rev-vdW-DF2, 0.49 (43%) in r²SCAN+rVV10, 0.33 (29%) in optB88-vdW and 0.29 (25%) in RPBE. In rev-vdW-DF2, all of them were too strong. RPBE's error is mostly that of NH₃ and two alkanes, which it binds too weakly or not at all. In rev-vdW-DF2, 7 differences between them of over 0.2 eV (0.61 on average) were 25% off, and 100% had the right sign. So rev-vdW-DF2 missed our pass mark (0.2 eV and 25%, with differences under 50% off and 85% right in sign). Trends between faces are barely tested. No measured case had a halogen, a precursor or a large ligand, or was on Mo or a compound. In all 26 whole reactions that were checked against tabulated enthalpies (of metal halides, carbonyls and RuO₄), all four methods put the way from the gaseous precursor to the film too far uphill, by a mean 1.6 to 1.9 eV a molecule (47% to 57% of the mean size). Their spread doesn't show this error, and how it's shared among the steps is unknown."], "members": [{"member": "Mo(110)", "rev-vdW-DF2": 3.47, "r²SCAN+rVV10": 4.04, "optB88-vdW": 3.19, "RPBE": 7.73}, {"member": "Mo(111)", "rev-vdW-DF2": 2.65, "r²SCAN+rVV10": 3.2, "optB88-vdW": 2.34, "RPBE": 6.59}, {"member": "Mo(321)", "rev-vdW-DF2": 2.98, "r²SCAN+rVV10": 3.46, "optB88-vdW": 2.71, "RPBE": 7.54}, {"member": "Mo₃Si(110)", "rev-vdW-DF2": 4.82, "r²SCAN+rVV10": 5.61, "optB88-vdW": 4.52, "RPBE": 8.6}, {"member": "Mo₅Si₃(110)", "rev-vdW-DF2": 5.15, "r²SCAN+rVV10": 5.9, "optB88-vdW": 4.86, "RPBE": 9.41}, {"member": "hexagonal MoSi₂(10-11)", "rev-vdW-DF2": 5.02, "r²SCAN+rVV10": 5.53, "optB88-vdW": 4.75, "RPBE": 8.83}, {"member": "tetragonal MoSi₂(110)", "rev-vdW-DF2": 4.24, "r²SCAN+rVV10": 5.07, "optB88-vdW": 3.94, "RPBE": 8.42}, {"member": "tetragonal MoSi₂(112)", "rev-vdW-DF2": 3.91, "r²SCAN+rVV10": 4.54, "optB88-vdW": 3.62, "RPBE": 7.58}, {"member": "β-Mo₂N(001)", "rev-vdW-DF2": 3.58, "r²SCAN+rVV10": 3.97, "optB88-vdW": 3.22, "RPBE": 8.42}], "agreement": {"margin": 0.05, "all methods but RPBE": {"on_each_member's_sign": {"agree": 9, "disagree": 0}, "on_each_pair's_order": {"agree": 34, "disagree": 2}}, "all methods": {"on_each_member's_sign": {"agree": 9, "disagree": 0}, "on_each_pair's_order": {"agree": 30, "disagree": 4, "too_close_to_tell": 2}}, "r²SCAN+rVV10 against rev-vdW-DF2": {"on_each_member's_sign": {"agree": 9, "disagree": 0}, "on_each_pair's_order": {"agree": 34, "disagree": 2}, "mean_difference": 0.611, "mean_absolute_difference_as_percent_of_the_mean_size": 15.4, "mean_absolute_difference_in_changes_between_members_as_percent_of_their_mean_size": 16.7}, "optB88-vdW against rev-vdW-DF2": {"on_each_member's_sign": {"agree": 9, "disagree": 0}, "on_each_pair's_order": {"agree": 35, "disagree": 0, "too_close_to_tell": 1}, "mean_difference": -0.297, "mean_absolute_difference_as_percent_of_the_mean_size": 7.5, "mean_absolute_difference_in_changes_between_members_as_percent_of_their_mean_size": 2.7}, "RPBE against rev-vdW-DF2": {"on_each_member's_sign": {"agree": 9, "disagree": 0}, "on_each_pair's_order": {"agree": 32, "disagree": 2, "too_close_to_tell": 2}, "mean_difference": 4.14, "mean_absolute_difference_as_percent_of_the_mean_size": 104.1, "mean_absolute_difference_in_changes_between_members_as_percent_of_their_mean_size": 42.3}}}]}